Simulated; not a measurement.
{"formula": "CaPt2In5", "space_group": "Immm", "property": "plasma frequency and Fermi velocity", "method": {"name": "r²SCAN", "program": "The DFT code and BoltzTraP2 26.3.1", "known_error": "In our tests on 28 metals, its plasma frequencies missed the measured ones by 13% in the median and were mostly too high, most of all in the magnets Fe and FeSn, at 1.7 and 2.6 times the measured."}, "notes": ["BoltzTraP2 interpolated the bands from 192 irreducible k-points. The sums over the Fermi surface are at 300 K, without spin–orbit coupling. The plasma frequency is Drude's, unscreened. All electrons are taken to have one mean free path λ, which isn't calculated. Correlations that make electrons heavier are left out."], "values": {"plasma_frequency_eV": 4.65, "rms_fermi_velocity_1e5_m_per_s": 8.23, "resistivity_times_mean_free_path_1e-16_ohm_m2": 19.8, "lowest_plasma_frequency_eV": 4.35, "highest_plasma_frequency_eV": 5.19, "resistivity_times_mean_free_path_along_best_axis_1e-16_ohm_m2": 15.3, "resistivity_times_mean_free_path_along_worst_axis_1e-16_ohm_m2": 23.9}, "structure": {"cell": {"a": 4.239, "b": 8.212, "c": 10.526}, "sites": [["Ca", "2a", 0, 0, 0], ["Pt", "4j", 0.5, 0, 0.2474], ["In", "2d", 0.5, 0, 0.5], ["In", "8l", 0, 0.1956, 0.3482]], "relaxed_in": "r²SCAN", "starting_structure": "a calculated one from the Alexandria database"}, "ground_state": {"method": "r²SCAN", "program": "dft", "energy_above_hull_meV_per_atom": 79, "magnetic_order": "none"}, "notes_on_the_results": {"notes": ["The plasma frequency is 5.19 eV along a, 4.37 along c and 4.35 along b, with a root mean square of 4.65. On their own k-mesh, these sums have 0.28 states per eV and atom at the Fermi level.", "The resistivity times λ is 15.3 × 10⁻¹⁶ Ω m² along a, 22.4 along c and 23.9 along b, with a harmonic mean of 19.8."]}, "run_times": {"this_property": ["r²SCAN single point with band energies (8 atoms, 288 k-points, bands at 78 k-points): 19 s on 4 vCPUs (AMD EPYC).", "r²SCAN single point with band energies, 2 runs (8 atoms, 288 k-points): 12 s (bands at 192 k-points) and 15 s (bands at 320 k-points) on 16 vCPUs (AMD EPYC).", "BoltzTraP2, band interpolation and Boltzmann transport, 2 runs (8 atoms, 5 bands): 7 s (78 irreducible k-points) and 8 s (192 irreducible k-points) on 4 vCPUs (AMD EPYC).", "Together these used 9.5 vCPU-minutes."]}}